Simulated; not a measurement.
{"formula": "Sc3Ti2TaN6", "space_group": "C2/m", "property": "relaxed structure and formation energy", "method": {"name": "r²SCAN", "program": "dft", "known_error": "On compounds other than oxides and halides in our tests, it missed measured formation enthalpies by 0.06 eV per atom and volumes by 1.6% on average. Its competing phases and elements may have used any of our builds. Put on one zero, their energies agreed within 0.13 meV per atom in nine of ten, but about one magnetic run in fifty ended in another state."}, "notes": ["A learned potential took the relaxation's first steps, and DFT finished it. No distortion of lower symmetry was looked for, except any that an order of spins or orbitals brings, so the crystal may be unstable against one.", "The values with spin–orbit coupling rest on a further run, with no atom moved. All the others leave it out.", "The hull is built from a list of measured and predicted phases of these elements, in the same method. Most of those were relaxed by a learned potential and then loosely by DFT, which in a few left the potential's cell as it was.", "In our tests the cohesive energies of 22 transition metals missed by 0.4 eV per atom on average, and a compound carries its elements' errors in proportion.", "The states at the Fermi level are averaged over about 0.1 eV.", "A label such as Sc1 counts that element's sites, in the structure's order.", "The formation energy is relative to hcp Sc (ferromagnetic in r²SCAN, unlike the real metal; the moments lower that metal by about 40 meV per Sc atom), ω-Ti (lower in r²SCAN than its usual form), bcc Ta and N₂ molecules.", "Our list of phases has no other structure of this formula, so none was compared."], "values": {"formation_energy_eV_per_atom": -1.966, "energy_above_hull_meV_per_atom": 35, "cohesive_energy_eV_per_atom": 6.81, "band_gap_eV": 0.0, "states_at_fermi_level_per_eV_per_atom": 0.33, "unenhanced_sommerfeld_coefficient_mJ_per_K2_per_mol_of_atoms": 0.78, "density_g_per_cm3": 6.54, "volume_Å3_per_atom": 10.49, "magnetic_order": "none", "formation_energy_with_spin_orbit_eV_per_atom": -1.965, "band_gap_with_spin_orbit_eV": 0.0, "states_at_fermi_level_with_spin_orbit_per_eV_per_atom": 0.33, "dimensions_of_bonding": 3, "is_polar": false, "nearest_neighbours_Å": {"Ti–N": 2.15, "Ta–N": 2.16, "Sc–N": 2.21}, "neighbours": {"Sc1": "6 N (2 at 2.22 and 4 at 2.23 Å), 6 Sc (2 at 3.07 and 4 at 3.09 Å), 2 Ta at 3.11 Å and 4 Ti at 3.11 Å [ScN₆ octahedron]", "Sc2": "6 N (2 at 2.21, 2 at 2.22 and 2 at 2.23 Å), 6 Sc (3 at 3.07, 2 at 3.09 and 1 at 3.12 Å), 4 Ti (2 at 3.10 and 2 at 3.11 Å) and 2 Ta at 3.11 Å [ScN₆ octahedron]", "Ti": "6 N (4 at 2.15 and 2 at 2.16 Å), 3 Ti (2 at 3.08 and 1 at 3.09 Å), 3 Ta (1 at 3.08 and 2 at 3.09 Å) and 6 Sc (2 at 3.10 and 4 at 3.11 Å) [TiN₆ octahedron]", "Ta": "6 N at 2.16 Å, 6 Ti (2 at 3.08 and 4 at 3.09 Å) and 6 Sc at 3.11 Å [TaN₆ octahedron]", "N1": "1 Ta at 2.16 Å, 2 Ti at 2.16 Å and 3 Sc (1 at 2.22 and 2 at 2.23 Å)", "N2": "2 Ti at 2.15 Å, 1 Ta at 2.16 Å and 3 Sc (1 at 2.21, 1 at 2.22 and 1 at 2.23 Å)"}, "lowest_mixture_of_other_formulas": [{"formula": "Sc9TaN10", "space_group": "P-1", "share_of_atoms": 0.417, "formation_energy_eV_per_atom": -2.13, "structure_is_from": "our own calculations"}, {"formula": "TiN", "space_group": "Fm-3m", "share_of_atoms": 0.333, "formation_energy_eV_per_atom": -1.943, "structure_is_from": "the Materials Project"}, {"formula": "ScTaN2", "space_group": "P6_3/mmc", "share_of_atoms": 0.25, "formation_energy_eV_per_atom": -1.867, "structure_is_from": "the Materials Project"}], "energy_above_that_mixture_meV_per_atom": 35}, "structure": {"cell": {"a": 5.343, "b": 9.257, "c": 5.393, "beta": 109.27}, "sites": [["Sc", "2a", 0, 0, 0], ["Sc", "4g", 0, 0.3317, 0], ["Ti", "4h", 0, 0.167, 0.5], ["Ta", "2d", 0, 0.5, 0.5], ["N", "4i", 0.2462, 0, 0.7386], ["N", "8j", 0.2462, 0.3332, 0.7382]], "relaxed_in": "r²SCAN", "before_relaxation": {"source": "a calculated one from the Alexandria database", "space_group": "C2/m", "cell": {"a": 5.371, "b": 9.295, "c": 5.423, "beta": 109.32}, "sites": [["Sc", "2a", 0, 0, 0], ["Sc", "4g", 0, 0.3318, 0], ["Ti", "4h", 0, 0.1669, 0.5], ["Ta", "2d", 0, 0.5, 0.5], ["N", "4i", 0.2463, 0, 0.739], ["N", "8j", 0.2464, 0.3332, 0.7386]]}}, "notes_on_the_results": {"notes": ["Through its 6 N, each Sc shares edges with 6 Sc, 4 Ti and 2 Ta, and corners with 4 Ti and 2 Ta. Through its 6 N, Ti shares edges with 6 Sc, 3 Ti and 3 Ta, and corners with 6 Sc. Through its 6 N, Ta shares edges with 6 Sc and 6 Ti, and corners with 6 Sc.", "No lower state came from starting with parallel or opposed spins."]}, "run_times": {"relaxation_and_ground_state": ["The learned potential PET-MAD, first guess at the structure, which DFT may not use (12 atoms): 12 s on 4 vCPUs (AMD EPYC).", "r²SCAN single point, 4 runs (12 atoms): from 14 s (294 k-points, light settings) to 19 s (84 k-points, spin-polarised) on 4 vCPUs (AMD EPYC), summing to 65 s.", "r²SCAN single point, 9 runs: from 6 s (12 atoms, 256 k-points, spin-polarised, light settings) to 18 s (24 atoms, 128 k-points, spin-polarised, light settings) on 16 vCPUs (AMD EPYC), summing to 1.9 min.", "r²SCAN relaxation, 2 runs (12 atoms): 10 s (288 k-points, 5 steps) and 19 s (9×9×9 k-mesh, 4 steps) on 16 vCPUs (AMD EPYC).", "r²SCAN single point with band energies (12 atoms, 360 k-points, bands at 476 k-points): 17 s on 16 vCPUs (AMD EPYC).", "r²SCAN single point with density of states (12 atoms, 180 k-points, 1,440-point k-mesh for the density of states): 12 s on 16 vCPUs (AMD EPYC).", "r²SCAN+SOC single point with density of states (12 atoms, 180 k-points, 1,440-point k-mesh for the density of states): 31 s on 16 vCPUs (AMD EPYC).", "Together these used 59 vCPU-minutes."]}}